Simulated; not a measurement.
{"formula": "Y6GeC2S3", "space_group": "C2/m", "property": "electric field gradients and quadrupole couplings", "method": {"name": "r²SCAN", "program": "dft", "known_error": "In our tests on 74 crystals, 83 quadrupole couplings of various elements lay typically 10% from the measured ones, and within 25% four times in five, though small ones can be far off."}, "notes": ["The gradients are for atoms at rest. Vzz is the tensor's principal value of largest size. A coupling is the size of eQVzz/h, for the isotope's tabulated quadrupole moment Q (Stone, IAEA, INDC(NDS)-0833, 2021). A site's number counts its element's sites in the structure's order."], "caution": "Some of these results are doubtful; see the notes after them.", "values": {"sites": {"Y1": {"Vzz_1e21_V_per_m2": -2.51, "asymmetry": 0.25}, "Y2": {"Vzz_1e21_V_per_m2": 1.62, "asymmetry": 0.32}, "Y3": {"Vzz_1e21_V_per_m2": 2.04, "asymmetry": 0.1}, "Ge": {"Vzz_1e21_V_per_m2": 7.54, "asymmetry": 0.44, "isotope": "73Ge", "quadrupole_coupling_size_MHz": 35.7, "highest_NQR_line_MHz": 5.86}, "C": {"Vzz_1e21_V_per_m2": 0.35, "asymmetry": 0.5}, "S1": {"Vzz_1e21_V_per_m2": -1.51, "asymmetry": 0.63, "Vzz_axis": "at 48° to its shortest bond (to Y)", "isotope": "33S", "quadrupole_coupling_size_MHz": 2.53, "highest_NQR_line_MHz": 1.34}, "S2": {"Vzz_1e21_V_per_m2": 1.05, "asymmetry": 0.3, "Vzz_axis": "at 78° to its shortest bond (to Y)", "isotope": "33S", "quadrupole_coupling_size_MHz": 1.77, "highest_NQR_line_MHz": 0.898}}}, "structure": {"cell": {"a": 17.002, "b": 3.801, "c": 7.888, "beta": 104.15}, "sites": [["Y", "4i", 0.1699, 0, 0.1178], ["Y", "4i", 0.1772, 0, 0.5629], ["Y", "4i", 0.4859, 0, 0.7388], ["Ge", "2a", 0, 0, 0], ["C", "4i", 0.3291, 0, 0.6585], ["S", "2c", 0, 0, 0.5], ["S", "4i", 0.3351, 0, 0.1691]], "relaxed_in": "r²SCAN", "starting_structure": "a calculated one from the Alexandria database"}, "ground_state": {"method": "r²SCAN", "program": "dft", "energy_above_hull_meV_per_atom": 62, "magnetic_order": "none"}, "notes_on_the_results": {"notes": ["By Löwdin's projections, S1's p orbital along the axis of Vzz holds 1.60 electrons, and the two across it 1.59 each on average; S2's p orbital along the axis of Vzz holds 1.60 electrons, and the two across it 1.61 each on average. These counts move charge from anions to cations, so they compare only between sites with like neighbours, and to about 0.03 electron. In our tests an imbalance of under 0.2 electron followed the gradient poorly.", "At Y1, Y2, Y3, Ge and C, a coarser mesh of k-points may change the gradient by up to a quarter, or by 0.04 × 10²¹ V/m² where it is small."]}, "run_times": {"this_property": ["r²SCAN single point with electric field gradients, 2 runs (12 atoms): 14 s (405 k-points) and 20 s (864 k-points) on 16 vCPUs (AMD EPYC).", "r²SCAN single point (12 atoms, 405 k-points): 14 s on 16 vCPUs (AMD EPYC).", "Together these used 13 vCPU-minutes."]}}